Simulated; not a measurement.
{"reaction": "ZnMe(OSiH3) → ZnMe + OSiH3", "what": "Loss of OSiH3 from methyl(siloxo)zinc as a radical, in the gas", "ligands": {"Me": "methyl", "OSiH3": "siloxo"}, "about": "Each species is calculated as one uncharged molecule in vacuum, in its lowest form found, whatever its form in a real solid, liquid or vapour. Molecules are chosen to fill series, and some have never been made.", "series": ["Loss of X from ZnMeX as a radical, in the gas"], "method": {"program": "The DFT code, in Gaussian basis sets, with all electrons and scalar relativity (X2C).", "structures": "Shapes, conformers and spins were searched with the learned potential OrbMol-v2. The lowest few of each spin were then relaxed in PBE0-D3(BJ), which also gave the harmonic vibrations. That used x2c-TZVPPall on C and H, and the energies' basis on other atoms.", "energies": "Single points on those structures, each with a search for lower electronic states, in x2c-TZVPPall (quadruple zeta from K on) with added diffuse functions, and with no counterpoise correction. Open shells are unrestricted, and so is a singlet where that lowers it. Each species has the spin that is lowest in ωB97M-V, which is the main method. ωB97M(2) is a double hybrid.", "CCSD(T)": "On restricted Hartree–Fock orbitals, in x2c-TZVPPall, plus MP2's change on going to x2c-QZVPPall with added diffuse functions. Hf to Hg instead have cc-pwCVTZ-PP and cc-pwCVQZ-PP, with core potentials. The valence is correlated, with any shells just under it, and the rest is frozen. It isn't extrapolated to a complete basis.", "thermal_terms": "An ideal gas at 1 bar, of rigid rotors with PBE0-D3(BJ)'s unscaled harmonic vibrations. The entropy of modes under about 100 cm⁻¹ is damped by Grimme's formula. Only one conformer counts, so entropies and free energies of floppy molecules are rough. All the methods share these terms, and the spin–orbit shift.", "charges_and_bond_orders": "Intrinsic charges and spin populations come from the DFT code's own form of intrinsic atomic orbitals, and bond orders are Wiberg–Mayer indices in similar orbitals.", "spin_orbit_coupling": "Only degenerate radicals' first-order lowering is counted, from their PBE0 orbitals, or for a free atom from the DFT code's built-in PBE atom."}, "check_against_measurements": "This reaction counts as unchecked, as the check had too few cases like it. On 36 measured main-group bond enthalpies (nearly all to H, halogens or alkyls, and none of them to Ga or In), ωB97M-V is off by a mean of 10 kJ/mol (3.1%), and passes the marks that were set beforehand.", "check_of_the_search": "Of 139 random reactions that were searched again, with 2.5 times the effort and other random starts, 0 of 263 species and 2 of 32 saddles came out over 4 kJ/mol lower. The largest fall in a barrier was 41 kJ/mol (13%). The reaction enthalpies moved by a mean of 0.1 kJ/mol (0.04%). That leaves out 1 whose repeat hadn't ended.", "products_less_reactants": {"enthalpy_at_298_K_kJ_per_mol": {"ωB97M-V": 451.0, "PBE0-D3(BJ)": 433.7, "r²SCAN-D4": 434.7, "ωB97M(2)": 462.7, "CCSD(T)": 474.0}, "agreement": "The 5 values agree on its sign. They span 40 kJ/mol, or 9% of ωB97M-V's.", "its_parts_kJ_per_mol": {"ωB97M-V electronic energy": 463.5, "spin–orbit shift": -0.7, "PBE0-D3(BJ) zero-point energy": -12.5, "heating to 298 K": 0.7}, "PBE0-D3(BJ)_entropy_at_298_K_J_per_mol_K": 137, "ωB97M-V_Gibbs_energy_at_1_bar_kJ_per_mol": {"298 K": 410, "500 K": 380, "700 K": 349}, "D3(BJ)_dispersion's_part_of_PBE0's_value_kJ_per_mol": 4.5}, "the_broken_bond_in_PBE0-D3(BJ)": {"ligand": "OSiH3", "distances_Å": {"Zn–O": 1.759}, "bond_order": 0.35, "relaxed_force_constant_N_per_m": 349, "ligand's_intrinsic_charge_e": -0.79, "ligand's_Bader_charge_e": -0.69, "electronic_energy_to_part_the_unrelaxed_fragments_kJ_per_mol": 458, "their_relaxation_afterwards_kJ_per_mol": {"the rest": -6, "the ligand": -7}}, "ceilings_on_the_rate": {"method": "A rough ceiling, as no path was searched: the equilibrium constant, times the rate at which the two products would rejoin if every collision of hard spheres 5 Å across did so, and at most kT/h. A barrier to rejoining, a change of spin or the need to line up makes the real rate lower, perhaps by powers of ten. It's the forward rate alone, in the high-pressure limit, so a small molecule at a reactor's pressure can be far slower, and a surface far faster. The rates aren't checked against measurements, and an error of 10 kJ/mol changes one 8-fold at 300 °C. The methods share their entropies, whose error can be tenfold too, and isn't in the spread.", "200 °C": {"log10_of_the_rate_per_s": {"ωB97M-V": -32.5, "PBE0-D3(BJ)": -30.6, "r²SCAN-D4": -30.7, "ωB97M(2)": -33.8, "CCSD(T)": -35.1}, "spread_across_methods_in_powers_of_ten": 4.5, "in_ωB97M-V": {"set_by": "the products' parting", "ΔH_kJ_per_mol": 450, "log10_of_the_prefactor_of_exp(−ΔH/RT)_per_s": 17.2}}, "300 °C": {"log10_of_the_rate_per_s": {"ωB97M-V": -23.8, "PBE0-D3(BJ)": -22.2, "r²SCAN-D4": -22.3, "ωB97M(2)": -24.8, "CCSD(T)": -25.9}, "spread_across_methods_in_powers_of_ten": 3.7, "in_ωB97M-V": {"set_by": "the products' parting", "ΔH_kJ_per_mol": 449, "log10_of_the_prefactor_of_exp(−ΔH/RT)_per_s": 17.2}}, "400 °C": {"log10_of_the_rate_per_s": {"ωB97M-V": -17.6, "PBE0-D3(BJ)": -16.3, "r²SCAN-D4": -16.3, "ωB97M(2)": -18.5, "CCSD(T)": -19.4}, "spread_across_methods_in_powers_of_ten": 3.1, "in_ωB97M-V": {"set_by": "the products' parting", "ΔH_kJ_per_mol": 448, "log10_of_the_prefactor_of_exp(−ΔH/RT)_per_s": 17.2}}}, "species": [{"species": "ZnMe(OSiH3)", "name": "methyl(siloxo)zinc", "formula": "CH6OSiZn", "spin": "singlet", "starts_relaxed": {"by the learned potential": 24, "by DFT, until clearly higher": 1}, "in_PBE0-D3(BJ)": {"bonds_to_the_centre": [{"ligand": "Me", "count": 1, "distances_Å": {"Zn–C": 1.9}, "bond_order": 0.7, "relaxed_force_constant_N_per_m": 249, "ligand's_intrinsic_charge_e": -0.51}, {"ligand": "OSiH3", "count": 1, "distances_Å": {"Zn–O": 1.759}, "bond_order": 0.35, "relaxed_force_constant_N_per_m": 349, "ligand's_intrinsic_charge_e": -0.79}], "angles_degrees": {"C–Zn–O": [178]}, "centre's_charge_e": {"intrinsic": 1.29, "Bader": 1.01}, "dipole_moment_D": 2.42, "highest_filled_level_eV": -8.08, "orbital_gap_eV": 7.33, "zero_point_energy_kJ_per_mol": 169.6, "entropy_at_298_K_J_per_mol_K": 369, "strongest_harmonic_infrared_bands_[cm⁻¹,km/mol]": [[956, 141], [991, 304], [1058, 450], [2171, 188], [2204, 148]], "atoms_Å": "Zn 0.000 0.000 0.000; C 1.550 0.712 0.838; H 1.622 1.785 0.657; H 1.513 0.546 1.916; H 2.449 0.235 0.446; Si -2.363 -1.890 -1.107; O -1.449 -0.590 -0.804; H -1.591 -2.959 -1.805; H -3.511 -1.508 -1.973; H -2.908 -2.487 0.147"}}, {"species": "ZnMe", "name": "methylzinc", "formula": "CH3Zn", "spin": "doublet", "⟨S²⟩_in_ωB97M-V": 0.756, "starts_relaxed": {"by the learned potential": 16, "by DFT, until clearly higher": 3}, "in_PBE0-D3(BJ)": {"bonds_to_the_centre": [{"ligand": "Me", "count": 1, "distances_Å": {"Zn–C": 2.005}, "bond_order": 0.64, "relaxed_force_constant_N_per_m": 138, "ligand's_intrinsic_charge_e": -0.57}], "centre's_charge_e": {"intrinsic": 0.57, "Bader": 0.32}, "centre's_intrinsic_spin_population": 0.57, "dipole_moment_D": 0.25, "highest_filled_level_eV": -5.12, "orbital_gap_eV": 2.98, "zero_point_energy_kJ_per_mol": 89.6, "entropy_at_298_K_J_per_mol_K": 254, "strongest_harmonic_infrared_bands_[cm⁻¹,km/mol]": [[452, 9], [1099, 5], [1432, 8], [3048, 14], [3156, 14]], "atoms_Å": "Zn 0.000 0.000 0.000; C -0.576 1.167 -1.526; H -1.552 1.592 -1.293; H -0.636 0.559 -2.429; H 0.159 1.962 -1.656"}}, {"species": "OSiH3", "name": "siloxyl radical", "formula": "H3OSi", "smiles": "[O][SiH3]", "spin": "doublet", "⟨S²⟩_in_ωB97M-V": 0.754}], "run_times": ["search over shapes, conformers and spins, with the learned potential OrbMol-v2, 3 runs (5 to 10 atoms): 13 to 36 s each on 4 vCPUs (AMD EPYC).", "PBE0-D3(BJ) relaxations and vibrations, in the DFT code, 3 runs (5 to 10 atoms): 45 to 110 s each on 4 vCPUs (AMD EPYC).", "single points in four functionals, with PBE0's charges and bond orders, in the DFT code, 3 runs (5 to 10 atoms): 24 to 87 s each on 4 vCPUs (AMD EPYC).", "CCSD(T) in a triple-zeta basis, and MP2 in a quadruple-zeta one, in the DFT code (10 atoms): 57 s on 8 vCPUs (AMD EPYC).", "CCSD(T) in a triple-zeta basis, and MP2 in a quadruple-zeta one, in the DFT code, 2 runs (5 atoms): 19 to 20 s each on 4 vCPUs (AMD EPYC).", "PBE0-D3(BJ) single points of the two unrelaxed fragments, in the DFT code (5 atoms): 10 s on 4 vCPUs (AMD EPYC)."]}